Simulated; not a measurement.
{"material": "Im-3m Ir₃Ge₇(100) on Cmcm ZrSi(010)", "family": "joints between two conductors", "design": {"substrate": "ZrSi", "film": "Ir3Ge7", "fit": 1}, "method": "One abrupt interface between two stoichiometric slabs in vacuum, at 0 K, with the film strained to the substrate. Indices are on the axes of each space group's standard setting. Each crystal was relaxed beforehand in r²SCAN+rVV10 in VASP. The learned potential PET-MAD ranked its faces and endings, and with D3 chose the arrangement, and but for magnetic metals and some other magnets set the film's thinning and inner displacements and each slab's far face, which DFT holds as they are. r²SCAN+rVV10 in our DFT code (PAW, 480 eV, dipole correction) relaxed up to 6 Å on each side of the interface, and the same atoms of each slab alone, for up to three pairs of endings. The values are those of the pair with the highest work of separation less the cost of its two cuts, which is the potential's less what the bare slabs gain in DFT.", "check_against_measurements": {"summary": "The works were compared with published values for 30 pairs. The 6 pairs of solid elements, whose values rest on estimated surface energies, were 0.27 J/m² off (root mean square), but the 24 of a metal on a carbide, nitride or boride, mostly measured as liquid drops and then raised by 28% (the median by which the solid metals' calculated surface energies exceed their liquids' measured surface tensions), were 1.3 J/m² too high on average, and their differences hardly beat predicting none (1.15 against 1.26 J/m²). The work functions of 41 faces, nearly all of elements, were 0.31 eV off, and 0.11 eV too low on average. Works between other compounds, and the distance, are unchecked. About a fifth of the library was added after this comparison: most of its magnets, ordered alloys and semimetals, every crystal of over 24 atoms, and those with Pr, Nd or a noble gas.", "properties": {"work of separation": {"bar": "missed, with an error in a change of 1.18 J/m², against a bar of 0.45 and 1.44 for predicting no change", "least_change_taken_as_resolved": "1.45 J/m²"}, "contact potential": {"bar": "missed, with an error in a change of 0.41 eV, against a bar of 0.30 and 0.82 for predicting no change", "least_change_taken_as_resolved": "0.45 eV"}}}, "warnings": ["Nothing tests how far the two crystals would react in time, or whether this interface could be grown. Other faces, endings or oxygen contents can give very different values."], "caution": "Some of these results are doubtful; see the notes after them.", "substrate": {"formula": "ZrSi", "space_group": "Cmcm", "lattice_lengths_A": [3.763, 9.933, 3.751], "face": "(010)", "cells_in_the_ending": 1, "outer_planes_before_relaxing": "Si, Zr at 0.7 Å, Zr at 2.7 Å", "on_the_relaxed_bare_face": "each element's outermost atom lies at a depth of 0.0 Å for Si and 0.5 Å for Zr", "bare_work_function_eV": 4.54}, "film": {"formula": "Ir3Ge7", "space_group": "Im-3m", "lattice_lengths_A": [8.674, 8.674, 8.674], "face": "(100)", "cells_in_the_ending": 1, "outer_planes_before_relaxing": "Ge, IrGe₄ at 0.7 Å, Ir₄Ge₄ at 2.2 Å (the cut goes through a plane of Ge₂, and leaves it partly filled, with Ge)", "on_the_relaxed_bare_face": "each element's outermost atom lies at a depth of 0.0 Å for Ge and 1.1 Å for Ir", "note": "The lattice lengths are the unstrained crystal's, and the bare levels the strained film's.", "bare_work_function_eV": 4.65}, "fit": "1 cell of Ir₃Ge₇(100) on 5 of ZrSi(010), with [010] along [10-2], in 70.6 Å² and 120 atoms; the film is strained by −3.0% and −3.3% in the plane and +3.0% along its normal", "values": {"work_of_separation_J_per_m2": 2.17, "shortest_distance_across_A": 2.39, "contact_potential_eV": 0.11}, "standard_errors": {}, "definitions": {"work_of_separation_J_per_m2": "The energy to part the interface into two relaxed slabs, with the film still strained.", "shortest_distance_across_A": "The shortest distance between an atom of the substrate and one of the film.", "contact_potential_eV": "The film's work function less the substrate's, on the bare faces that join."}, "search": ["the learned potential PET-MAD, with D3's dispersion, relaxed 30 placings of 3 pairs of endings, and has a work of separation of 2.28 J/m² for this one", "ZrSi ends, before relaxing and in one cell of its face, in Si, Zr at 0.7 Å, Zr at 2.7 Å", "Ir₃Ge₇ ends, before relaxing and in one cell of its face, in Ge, IrGe₄ at 0.7 Å, Ir₄Ge₄ at 2.2 Å (the cut goes through a plane of Ge₂, and leaves it partly filled, with Ge)"], "other_endings": ["in the same DFT with Ir₃Ge₇ ending in Ge₂, IrGe₄ at 0.7 Å, Ir₄Ge₄ at 2.2 Å, which ranks 0.18 J/m² behind: contact potential −0.12 eV and work of separation 2.02 J/m², with a bare work function of 4.42 eV for Ir₃Ge₇ and Ge–Si nearest across (its joined cell's furthest atom, of Ge, moved 2.00 Å; less sure, for a rearranged joined cell and a rearranged bare slab)", "in the same DFT with Ir₃Ge₇ ending in IrGe₄, Ir₄Ge₄ at 1.5 Å, IrGe₄ at 2.9 Å, which ranks 0.20 J/m² behind: contact potential +0.25 eV and work of separation 2.28 J/m², with a bare work function of 4.79 eV for Ir₃Ge₇ and Ge–Si nearest across (its joined cell's furthest atom, of Ge, moved 1.42 Å; less sure, for a rearranged joined cell)"], "bonding": "shortest distance across 2.39 Å (Ge–Si, the film's atom first); contacts within 1.17 times their covalent radii and 0.7 Å of both atoms' shortest: Ge–Si 4.3 per nm² at 2.39–2.56 Å, Ir–Si 2.8 per nm² at 2.48–2.53 Å, Ge–Zr 5.7 per nm² at 2.49–2.99 Å, Ir–Zr 2.8 per nm² at 2.98–3.14 Å", "structure": {"cell_A": [[-7.501, 3.763, 0.0], [-3.751, -7.526, 0.0], [0.0, 0.0, 43.2]], "symbols": "Si Zr Zr Si Si Zr Zr Si Si Zr Zr Si Si Zr Zr Si Si Zr Zr Si Si Zr Zr Si Si Zr Zr Si Si Zr Zr Si Si Zr Zr Si Si Zr Zr Si Si Zr Zr Si Si Zr Zr Si Si Zr Zr Si Si Zr Zr Si Si Zr Zr Si Ge Ge Ge Ge Ge Ir Ir Ir Ir Ir Ge Ge Ge Ge Ir Ge Ge Ge Ge Ge Ge Ge Ge Ge Ge Ir Ir Ir Ir Ir Ge Ge Ge Ge Ir Ge Ge Ge Ge Ge Ge Ge Ge Ge Ge Ir Ir Ir Ir Ir Ge Ge Ge Ge Ir Ge Ge Ge Ge Ge", "substrate_atoms": 60, "positions_from_the_learned_potential_A": [[-6.57, -3.76, 7.36], [-4.69, -1.88, 7.87], [-6.56, -3.76, 10.05], [-4.69, -1.88, 10.66], [-6.56, -1.88, 12.22], [-4.69, -3.76, 12.89], [-6.56, -1.88, 14.97], [-4.69, -3.76, 15.64], [-6.57, -3.76, 17.21], [-4.68, -1.89, 17.79], [-6.53, -3.79, 20.0], [-4.69, -1.86, 20.48], [-6.57, -0.0, 7.36], [-4.69, 1.88, 7.87], [-6.56, -0.0, 10.05], [-4.69, 1.88, 10.66], [-6.56, 1.88, 12.22], [-4.69, 0.0, 12.89], [-6.56, 1.88, 14.97], [-4.69, 0.0, 15.64], [-6.56, -0.0, 17.1], [-4.68, 1.9, 17.89], [-6.55, -0.0, 19.72], [-4.73, 1.85, 20.77], [-2.81, -3.76, 7.36], [-0.94, -1.88, 7.87], [-2.81, -3.76, 10.05], [-0.94, -1.88, 10.66], [-2.81, -1.88, 12.22], [-8.44, 0.0, 12.89], [-2.81, -1.88, 14.97], [-8.44, 0.0, 15.64], [-2.81, -3.78, 17.19], [-0.94, -1.87, 17.79], [-2.78, -3.79, 19.93], [-8.45, 1.85, 20.47], [-2.81, -0.0, 7.36], [-4.69, -5.65, 7.87], [-2.81, -0.0, 10.05], [-4.69, -5.64, 10.66], [-6.56, -5.64, 12.22], [-0.94, 0.0, 12.89], [-6.56, -5.64, 14.97], [-0.94, 0.0, 15.64], [-2.82, 0.01, 17.17], [-4.7, -5.64, 17.82], [-2.82, 0.02, 19.88], [-4.68, -5.64, 20.57], [-10.32, -3.76, 7.36], [-8.44, -1.88, 7.87], [-10.31, -3.76, 10.05], [-8.44, -1.88, 10.66], [-2.81, -5.64, 12.22], [-8.44, -3.76, 12.89], [-2.81, -5.64, 14.97], [-8.44, -3.76, 15.64], [-10.31, -3.76, 17.23], [-8.44, -1.9, 17.9], [-10.33, -3.76, 20.06], [-8.38, -1.87, 20.79], [-6.53, -3.08, 35.84], [-0.82, -1.16, 34.48], [-4.44, -2.35, 34.42], [-2.11, -3.64, 34.57], [-3.4, 0.16, 34.51], [-8.29, -3.57, 34.42], [-5.29, -0.52, 32.85], [-7.71, 0.7, 32.87], [-4.02, -4.33, 32.88], [-5.22, -6.77, 32.89], [-6.47, -4.64, 33.19], [-10.44, -2.59, 33.94], [-5.56, 1.98, 33.31], [-7.45, -1.75, 33.1], [-8.27, -3.71, 31.63], [-4.62, -2.43, 31.49], [-0.83, -1.15, 31.53], [-3.34, 0.07, 31.51], [-2.11, -3.69, 31.52], [-4.54, -5.59, 30.77], [-6.47, 0.11, 30.74], [-6.48, -3.07, 30.06], [-10.16, -4.3, 30.13], [-3.95, 1.96, 30.09], [-8.95, -1.84, 30.12], [-2.7, -1.8, 29.94], [-3.36, -6.17, 28.56], [-5.8, -4.96, 28.56], [-5.84, 1.3, 28.56], [-7.06, -1.15, 28.56], [-8.33, 1.01, 28.56], [-4.57, -0.87, 28.56], [-3.63, -3.68, 28.56], [-1.77, 0.08, 28.56], [-2.71, -1.8, 27.18], [-10.19, -4.3, 27.06], [-6.51, -3.09, 27.02], [-8.95, -1.82, 27.05], [-7.72, -5.51, 27.02], [-6.44, 0.06, 26.37], [-4.61, -5.55, 26.33], [-0.8, -1.19, 25.65], [-4.58, -2.5, 25.66], [-2.03, -3.7, 25.64], [-3.29, 0.12, 25.66], [-8.41, -3.65, 25.41], [-5.18, -0.56, 24.26], [-7.63, 0.67, 24.22], [-3.89, -4.37, 24.25], [-5.16, -6.8, 24.26], [-5.96, -4.9, 22.69], [-10.16, -2.75, 23.75], [-5.34, 1.98, 24.01], [-7.31, -1.97, 23.98], [-8.24, -3.76, 22.41], [-4.38, -2.48, 22.78], [-0.56, -1.04, 22.73], [-3.2, -0.05, 22.66], [-1.95, -3.74, 22.62], [-6.34, 0.04, 22.2]], "relaxed_positions_A": [[-6.57, -3.76, 7.36], [-4.69, -1.88, 7.87], [-6.56, -3.76, 10.05], [-4.69, -1.88, 10.66], [-6.56, -1.88, 12.22], [-4.69, -3.76, 12.89], [-6.56, -1.88, 14.97], [-4.69, -3.76, 15.64], [-6.57, -3.76, 17.2], [-4.68, -1.89, 17.8], [-6.56, -3.82, 19.97], [-4.74, -1.88, 20.5], [-6.57, -0.0, 7.36], [-4.69, 1.88, 7.87], [-6.56, -0.0, 10.05], [-4.69, 1.88, 10.66], [-6.56, 1.88, 12.22], [-4.69, 0.0, 12.89], [-6.56, 1.88, 14.97], [-4.69, 0.0, 15.64], [-6.56, 0.0, 17.11], [-4.69, 1.89, 17.91], [-6.55, -0.01, 19.74], [-4.71, 1.84, 20.8], [-2.81, -3.76, 7.36], [-0.94, -1.88, 7.87], [-2.81, -3.76, 10.05], [-0.94, -1.88, 10.66], [-2.81, -1.88, 12.22], [-8.44, 0.0, 12.89], [-2.81, -1.88, 14.97], [-8.44, 0.0, 15.64], [-2.8, -3.78, 17.21], [-0.94, -1.87, 17.83], [-2.78, -3.81, 19.97], [-8.43, 1.83, 20.55], [-2.81, -0.0, 7.36], [-4.69, -5.65, 7.87], [-2.81, -0.0, 10.05], [-4.69, -5.64, 10.66], [-6.56, -5.64, 12.22], [-0.94, 0.0, 12.89], [-6.56, -5.64, 14.97], [-0.94, 0.0, 15.64], [-2.82, 0.01, 17.19], [-4.7, -5.64, 17.83], [-2.83, -0.02, 19.92], [-4.68, -5.65, 20.6], [-10.32, -3.76, 7.36], [-8.44, -1.88, 7.87], [-10.31, -3.76, 10.05], [-8.44, -1.88, 10.66], [-2.81, -5.64, 12.22], [-8.44, -3.76, 12.89], [-2.81, -5.64, 14.97], [-8.44, -3.76, 15.64], [-10.31, -3.76, 17.24], [-8.44, -1.89, 17.92], [-10.31, -3.75, 20.08], [-8.37, -1.89, 20.81], [-6.51, -3.06, 35.88], [-0.8, -1.13, 34.51], [-4.43, -2.32, 34.45], [-2.09, -3.62, 34.61], [-3.38, 0.19, 34.54], [-8.27, -3.54, 34.46], [-5.27, -0.49, 32.89], [-7.69, 0.72, 32.91], [-4.0, -4.31, 32.92], [-5.2, -6.75, 32.93], [-6.45, -4.62, 33.22], [-10.42, -2.57, 33.98], [-5.54, 2.01, 33.35], [-7.44, -1.73, 33.13], [-8.26, -3.69, 31.67], [-4.6, -2.41, 31.53], [-0.81, -1.12, 31.56], [-3.33, 0.1, 31.55], [-2.1, -3.67, 31.56], [-4.52, -5.57, 30.81], [-6.46, 0.14, 30.78], [-6.46, -3.05, 30.1], [-10.15, -4.27, 30.16], [-3.94, 1.99, 30.13], [-8.93, -1.82, 30.16], [-2.69, -1.78, 29.98], [-3.34, -6.15, 28.6], [-5.78, -4.93, 28.6], [-5.83, 1.32, 28.6], [-7.04, -1.12, 28.6], [-8.32, 1.04, 28.6], [-4.56, -0.84, 28.6], [-3.62, -3.66, 28.6], [-1.76, 0.1, 28.6], [-2.68, -1.78, 27.21], [-10.18, -4.27, 27.09], [-6.51, -3.07, 27.06], [-8.94, -1.81, 27.07], [-7.7, -5.48, 27.04], [-6.42, 0.09, 26.39], [-4.59, -5.52, 26.35], [-0.8, -1.14, 25.67], [-4.56, -2.47, 25.71], [-2.02, -3.66, 25.67], [-3.26, 0.13, 25.68], [-8.4, -3.62, 25.43], [-5.15, -0.55, 24.27], [-7.61, 0.71, 24.24], [-3.88, -4.32, 24.24], [-5.15, -6.76, 24.24], [-5.93, -4.86, 22.7], [-10.13, -2.72, 23.82], [-5.31, 2.0, 24.05], [-7.31, -1.95, 24.01], [-8.23, -3.76, 22.43], [-4.57, -2.49, 22.81], [-0.42, -0.98, 22.77], [-3.21, 0.04, 22.71], [-1.93, -3.8, 22.66], [-6.36, 0.07, 22.22]], "largest_force_eV_per_A": 0.075}, "notes_on_the_results": {"warnings": ["The joined cell has rearranged, moving an atom of Ge in Ir₃Ge₇ by 1.6 Å, and another search could end elsewhere.", "Alone, the slab of Ir₃Ge₇ has rearranged, moving an atom of Ge by 3.1 Å. Its bare levels are that slab's, and the work is measured against it."]}, "run_times": ["structure search with the learned potential PET-MAD and D3 (120 atoms): 363 s on 16 vCPUs (AMD EPYC).", "r²SCAN+rVV10 relaxation of a slab in our DFT code, 7 runs (60 to 120 atoms): 71 to 202 s each on 16 vCPUs (AMD EPYC, Intel Xeon).", "r²SCAN+rVV10 single point of a slab in our DFT code, 7 runs (60 to 120 atoms): 45 to 262 s each on 16 vCPUs (AMD EPYC, Intel Xeon)."]}